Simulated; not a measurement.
{"material": "amorphous SiO₂/largely crystalline HfO₂ with an oxide layer of 75% In and 25% Sr", "family": "dipole layers between amorphous silica and largely crystalline hafnia", "design": {"dopant": "In", "codopant": "Sr", "share": 25}, "added_cations_1e14_per_cm2": {"In": 5.44, "Sr": 1.81}, "method": "Learned potentials made this structure. NEP89 quenched the two films, and PET-MAD relaxed them, and then, with every mass set to 25 u, melted the middle of the stack at 5000 K, held it at 3200 K for 4.5 ps, cooled it to 1400 K in 9 ps and then to 100 K, and relaxed it. r²SCAN at 500 eV (PAW, Γ point, dipole correction) then relaxed it for up to 12 steps, towards 0.12 eV/Å. Atoms tagged 0 stayed where the potentials put them, and those tagged 2 moved as one body. The undoped stacks' and crystalline oxides' values were calculated beforehand in the DFT code, with the same PAW files. A threshold shift is the vacuum step of a blank, which is the same stack with a layer of HfO₂, less this stack's.", "check_against_measurements": "This method missed its check: for six elements, differences between mean shifts were 0.32 V off, where 0.25 was allowed and predicting no change gives 0.44. That supports a large change's direction, and not its size. The other quantities are unchecked. No measured shift was compared for In. Measured with Sr alone, in other stacks: the most negative of five caps of unknown dose (Kirsch et al., Applied Physics Letters, 2008), whose shifts were 0.25 to 0.6 V in size (Sivasubramani et al., VLSI Symposium 2007).", "limits": "There is no silicon channel, gate metal or fixed charge, and the layer was put at the interface by hand. The potentials have no explicit long-range electrostatics. PET-MAD's energies favour large dipoles more than r²SCAN's do, so it probably exaggerates differences between layers. The slab's free faces can set its gap. The melt's height is fixed by an assumed volume for each oxide, which the added thickness mostly repeats.", "note": "This is one small glass. Its step scatters from glass to glass by 0.6 to 1.2 V, depending on the layer, so only the mean of many is a prediction. A state's shares are as the DFT code divides it among the atoms, and another division would give other shares.", "zero_of_the_shifts": "The blank only adds HfO₂ to HfO₂, which should shift nothing, yet its vacuum step lies 0.26 ± 0.05 V from that of the stack with no layer, for an unknown cause. So the zero of these shifts is unsure by about that much, and those from the blank were mostly more negative than the measured ones.", "threshold_shift_of_all_cells_V": {"mean": -0.549, "standard_error": 0.076, "cells": 127, "mean_from_the_stack_with_no_layer": -0.278}, "r2SCAN": {"vacuum_step_hafnia_less_silica_eV": -2.069, "slab_gap_eV": 3.068, "highest_filled_state_shares": {"Si": 0.04, "O": 0.95, "Hf": 0.0, "Sr": 0.01, "In": 0.01}, "lowest_empty_state_shares": {"Si": 0.03, "O": 0.55, "Hf": 0.06, "Sr": 0.01, "In": 0.36}, "threshold_shift_V": 0.677, "largest_force_left_eV_per_angstrom": 0.109, "dopants": {"In": {"effective_coordination_number": 4.62, "oxygen_bond_angstrom": 2.109, "share_of_its_oxygens_on_Si": 0.5, "share_of_its_oxygens_on_Hf": 0.45}, "Sr": {"effective_coordination_number": 5.25, "oxygen_bond_angstrom": 2.55, "share_of_its_oxygens_on_Si": 0.82, "share_of_its_oxygens_on_Hf": 0.27}}, "Si_O_Si_bridges": 41, "oxygens_on_one_Si": 14, "O_O_bonds": 0}, "structure_from_the_learned_potentials": {"cell_angstrom": [10.5, 10.5, 29.0], "elements": "Si O O O O O O O O O Si Si O Si O O O O O Si O O Si Si Si O O Si O O O O O Si Si Si Si O O O Si O Si O O Si O Si O O O O O O O Si Si O O Si O Si Si O O Si O O O O O Si Hf Hf O Hf Hf O O O Hf O Hf O O O O O O O O O O O Hf Hf O O O O O O O O O O O Hf O O O Hf O Hf Hf O Hf O O Hf O Hf Hf O O Hf O O Hf O O Hf Hf O Hf O O O Hf O Hf O O Hf Sr In O O In In O In O Sr O O O In O O In O O", "tags": "0100100000001111101000011001101000111101010101101010101100100110000111101112121222122222222111221122211212211212121112121222111221112121111212211111111111111111111", "positions_angstrom": [[1.001, 0.464, 6.347], [0.736, 9.529, 10.216], [0.733, 9.462, 5.72], [10.414, 1.648, 6.006], [2.321, 2.34, 11.637], [9.079, 9.995, 8.684], [3.467, 5.588, 7.559], [7.79, 6.24, 5.359], [2.524, 7.428, 5.734], [0.857, 7.606, 7.672], [3.625, 1.691, 6.811], [9.263, 5.832, 5.942], [8.694, 0.747, 12.296], [1.684, 9.858, 14.4], [5.02, 1.451, 14.234], [7.03, 3.357, 12.214], [8.38, 5.436, 15.225], [1.061, 4.887, 7.908], [10.289, 7.747, 12.002], [0.24, 6.236, 8.302], [2.949, 3.075, 7.297], [9.174, 3.035, 8.039], [0.988, 7.881, 6.069], [8.126, 4.325, 11.644], [3.577, 3.088, 10.912], [4.939, 6.402, 5.411], [7.831, 2.153, 5.981], [9.031, 1.744, 11.142], [0.26, 6.247, 9.915], [4.55, 7.909, 7.491], [4.607, 1.962, 10.237], [6.599, 3.22, 8.039], [0.977, 0.293, 7.953], [2.572, 4.368, 8.172], [7.568, 6.104, 13.958], [0.014, 0.077, 9.234], [0.804, 6.581, 11.405], [7.253, 9.117, 10.557], [10.41, 6.859, 5.349], [2.754, 8.639, 14.59], [3.802, 6.824, 6.526], [7.881, 2.137, 10.065], [9.294, 2.764, 6.415], [8.006, 4.668, 10.023], [5.089, 1.95, 6.143], [5.679, 8.614, 10.8], [2.959, 4.06, 9.708], [7.906, 3.385, 9.016], [2.089, 7.697, 11.432], [3.947, 0.714, 8.044], [1.13, 9.899, 12.881], [9.305, 6.053, 7.566], [10.303, 1.369, 10.175], [6.349, 5.993, 7.521], [4.259, 4.077, 12.011], [3.604, 1.685, 15.027], [7.565, 9.588, 9.015], [6.233, 4.165, 5.584], [0.473, 6.655, 15.643], [6.339, 5.727, 5.914], [6.504, 0.295, 8.789], [4.956, 0.621, 9.33], [0.93, 8.89, 11.656], [2.498, 0.951, 5.899], [7.126, 8.416, 7.996], [6.422, 2.822, 6.452], [9.533, 4.225, 5.689], [1.328, 5.392, 12.306], [5.556, 7.292, 9.819], [9.522, 3.308, 11.723], [4.677, 9.799, 10.246], [5.906, 7.376, 8.226], [1.98, 2.88, 19.385], [8.841, 2.854, 19.389], [8.453, 3.923, 17.767], [8.867, 6.924, 23.222], [5.387, 7.998, 19.528], [1.863, 8.179, 21.638], [1.947, 6.638, 18.018], [1.866, 0.204, 21.832], [3.616, 9.591, 22.122], [5.366, 8.179, 21.64], [1.993, 7.652, 16.245], [0.119, 5.775, 23.646], [3.616, 2.968, 23.593], [8.866, 5.452, 21.836], [0.116, 8.214, 23.594], [5.364, 2.928, 21.636], [7.112, 2.967, 23.592], [7.115, 8.217, 23.597], [3.617, 0.528, 23.646], [7.214, 9.294, 19.917], [3.6, 4.175, 19.942], [7.027, 3.083, 15.171], [3.616, 4.339, 22.121], [0.116, 9.589, 22.124], [0.086, 6.744, 19.847], [3.685, 6.864, 19.757], [0.117, 2.966, 23.591], [7.115, 0.527, 23.651], [1.866, 2.929, 21.636], [9.969, 1.713, 16.422], [5.313, 9.573, 18.147], [3.617, 5.777, 23.649], [2.298, 3.948, 17.726], [8.865, 8.179, 21.64], [5.368, 0.203, 21.832], [0.038, 0.207, 17.411], [2.308, 0.838, 14.612], [5.365, 5.453, 21.833], [0.138, 9.288, 19.934], [7.116, 9.59, 22.126], [2.046, 9.164, 17.765], [1.868, 6.924, 23.22], [5.309, 2.92, 19.524], [9.102, 9.134, 17.659], [7.052, 5.454, 18.329], [8.865, 0.203, 21.837], [3.367, 3.279, 14.859], [5.367, 1.674, 23.22], [7.092, 6.731, 19.88], [8.866, 1.675, 23.221], [5.365, 6.924, 23.222], [7.114, 5.778, 23.646], [6.476, 1.655, 18.456], [7.367, 10.314, 18.133], [3.758, 1.641, 19.526], [0.117, 0.527, 23.647], [1.867, 1.676, 23.22], [7.171, 10.453, 16.154], [1.553, 1.154, 18.415], [1.722, 7.906, 19.589], [7.114, 4.34, 22.121], [9.02, 0.976, 18.799], [0.117, 4.34, 22.121], [3.526, 9.384, 20.007], [7.128, 3.978, 19.975], [6.011, 5.66, 13.904], [9.031, 7.853, 19.531], [1.869, 5.454, 21.83], [3.482, 0.041, 18.332], [3.612, 8.218, 23.592], [8.865, 2.928, 21.638], [3.686, 5.559, 18.176], [3.914, 6.618, 12.982], [6.094, 1.695, 16.234], [0.599, 9.574, 15.61], [8.503, 6.714, 17.815], [0.956, 3.399, 12.644], [9.012, 3.45, 15.696], [5.339, 4.17, 17.968], [5.572, 3.567, 13.587], [5.454, 8.348, 12.338], [7.111, 9.931, 13.478], [0.352, 3.697, 14.602], [8.326, 5.663, 12.535], [4.007, 1.231, 16.589], [1.851, 4.468, 15.745], [5.433, 6.698, 17.892], [3.246, 6.04, 15.961], [9.096, 7.4, 15.98], [7.846, 7.702, 14.329], [0.128, 3.579, 19.843]]}, "structure_after_r2SCAN": {"cell_angstrom": [10.5, 10.5, 29.0], "elements": "Si O O O O O O O O O Si Si O Si O O O O O Si O O Si Si Si O O Si O O O O O Si Si Si Si O O O Si O Si O O Si O Si O O O O O O O Si Si O O Si O Si Si O O Si O O O O O Si Hf Hf O Hf Hf O O O Hf O Hf O O O O O O O O O O O Hf Hf O O O O O O O O O O O Hf O O O Hf O Hf Hf O Hf O O Hf O Hf Hf O O Hf O O Hf O O Hf Hf O Hf O O O Hf O Hf O O Hf Sr In O O In In O In O Sr O O O In O O In O O", "tags": "0100100000001111101000011001101000111101010101101010101100100110000111101112121222122222222111221122211212211212121112121222111221112121111212211111111111111111111", "positions_angstrom": [[1.001, 0.464, 6.347], [0.722, 9.428, 10.123], [0.733, 9.462, 5.72], [10.414, 1.648, 6.006], [2.467, 2.23, 11.569], [9.079, 9.995, 8.684], [3.467, 5.588, 7.559], [7.79, 6.24, 5.359], [2.524, 7.428, 5.734], [0.857, 7.606, 7.672], [3.625, 1.691, 6.811], [9.263, 5.832, 5.942], [8.806, 0.759, 12.284], [1.867, 9.753, 14.203], [5.123, 1.331, 14.003], [7.139, 3.35, 12.166], [8.492, 5.273, 15.125], [1.061, 4.887, 7.908], [10.439, 7.707, 12.049], [0.24, 6.236, 8.302], [2.949, 3.075, 7.297], [9.174, 3.035, 8.039], [0.988, 7.881, 6.069], [8.217, 4.32, 11.58], [3.662, 3.062, 10.84], [4.939, 6.402, 5.411], [7.831, 2.153, 5.981], [9.084, 1.738, 11.105], [0.229, 6.226, 9.918], [4.55, 7.909, 7.491], [4.71, 1.978, 10.176], [6.599, 3.22, 8.039], [0.977, 0.293, 7.953], [2.572, 4.368, 8.172], [7.673, 5.993, 13.889], [0.022, 0.046, 9.214], [0.883, 6.52, 11.371], [7.258, 9.121, 10.556], [10.41, 6.859, 5.349], [2.986, 8.576, 14.342], [3.802, 6.824, 6.526], [7.919, 2.118, 10.045], [9.294, 2.764, 6.415], [8.025, 4.68, 9.982], [5.089, 1.95, 6.143], [5.678, 8.614, 10.788], [2.959, 4.049, 9.703], [7.906, 3.385, 9.016], [2.179, 7.617, 11.278], [3.947, 0.714, 8.044], [1.337, 9.895, 12.69], [9.305, 6.053, 7.566], [10.363, 1.336, 10.163], [6.349, 5.993, 7.521], [4.341, 4.064, 11.921], [3.743, 1.579, 14.841], [7.565, 9.588, 9.015], [6.233, 4.165, 5.584], [0.759, 6.435, 15.319], [6.339, 5.727, 5.914], [6.504, 0.295, 8.789], [4.969, 0.609, 9.308], [1.052, 8.823, 11.545], [2.498, 0.951, 5.899], [7.126, 8.416, 7.996], [6.422, 2.822, 6.452], [9.533, 4.225, 5.689], [1.43, 5.321, 12.246], [5.558, 7.289, 9.819], [9.6, 3.305, 11.624], [4.679, 9.8, 10.244], [5.906, 7.376, 8.226], [2.272, 2.699, 19.052], [9.127, 2.631, 19.094], [8.763, 3.671, 17.467], [9.17, 6.689, 22.888], [5.697, 7.775, 19.179], [2.166, 7.943, 21.303], [2.239, 6.444, 17.681], [2.169, -0.031, 21.498], [3.919, 9.356, 21.787], [5.669, 7.944, 21.305], [2.259, 7.495, 15.938], [0.422, 5.539, 23.311], [3.919, 2.732, 23.258], [9.169, 5.217, 21.502], [0.419, 7.979, 23.26], [5.667, 2.693, 21.302], [7.415, 2.731, 23.258], [7.418, 7.982, 23.263], [3.92, 0.292, 23.312], [7.5, 9.07, 19.594], [3.903, 3.985, 19.603], [7.139, 2.975, 15.002], [3.919, 4.104, 21.787], [0.419, 9.354, 21.79], [0.407, 6.548, 19.55], [4.0, 6.647, 19.392], [0.42, 2.731, 23.256], [7.418, 0.292, 23.316], [2.169, 2.694, 21.302], [10.132, 1.425, 16.092], [5.579, 9.377, 17.837], [3.92, 5.542, 23.314], [2.562, 3.79, 17.412], [9.168, 7.944, 21.305], [5.671, -0.032, 21.498], [0.282, 0.01, 17.151], [2.409, 0.733, 14.558], [5.668, 5.218, 21.498], [0.438, 9.091, 19.581], [7.418, 9.354, 21.792], [2.311, 8.985, 17.457], [2.17, 6.689, 22.885], [5.594, 2.736, 19.199], [9.333, 8.914, 17.351], [7.384, 5.242, 17.949], [9.168, -0.033, 21.502], [3.512, 3.171, 14.67], [5.67, 1.439, 22.885], [7.386, 6.507, 19.522], [9.169, 1.44, 22.887], [5.668, 6.689, 22.888], [7.417, 5.543, 23.312], [6.764, 1.45, 18.193], [7.626, 10.117, 17.821], [4.037, 1.453, 19.223], [0.42, 0.292, 23.312], [2.17, 1.441, 22.885], [7.371, 10.29, 15.864], [1.816, 0.985, 18.095], [2.028, 7.699, 19.258], [7.418, 4.105, 21.787], [9.296, 0.751, 18.523], [0.42, 4.105, 21.786], [3.809, 9.161, 19.69], [7.419, 3.786, 19.641], [6.12, 5.573, 13.805], [9.332, 7.629, 19.213], [2.172, 5.219, 21.495], [3.74, -0.149, 18.053], [3.915, 7.983, 23.257], [9.168, 2.693, 21.303], [4.002, 5.367, 17.806], [4.04, 6.504, 12.827], [6.27, 1.497, 15.975], [0.767, 9.312, 15.352], [8.924, 6.442, 17.552], [1.052, 3.308, 12.452], [9.166, 3.202, 15.396], [5.632, 3.959, 17.618], [5.635, 3.488, 13.483], [5.501, 8.319, 12.322], [7.297, 9.763, 13.338], [0.49, 3.539, 14.414], [8.455, 5.644, 12.465], [4.216, 1.094, 16.377], [1.976, 4.412, 15.491], [5.761, 6.504, 17.526], [3.509, 5.915, 15.593], [9.406, 7.246, 15.718], [7.981, 7.573, 14.254], [0.414, 3.367, 19.526]]}, "run_times": ["melt and quench of 2 cells with the learned potential PET-MAD, 64 runs (163 atoms): 2,027 to 4,912 s each on 4 vCPUs (AMD EPYC, Intel Xeon).", "r²SCAN relaxation, 127 runs (163 atoms): 136 to 1,043 s each on 16 vCPUs (AMD EPYC, Intel Xeon).", "HSE06 single point, 4 runs (163 atoms): 420 to 833 s each on 16 vCPUs (AMD EPYC, Intel Xeon)."]}